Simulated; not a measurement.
{"formula": "Pd8GeBi2", "space_group": "C2/m", "property": "orbital make-up of the electronic states", "method": {"name": "r²SCAN, with Löwdin's projections of the states", "program": "our DFT code", "known_error": "In our tests on 61 crystals, our DFT code and VASP agreed within 0.05 eV on a centre and 1 point on a share nine times in ten, but another choice of orbitals often changes a share by 10 to 60% of itself, and typically moves a centre by 0.1 eV, or by 0.3 for an early metal's d and 0.7 for a metal's p."}, "notes": ["Our DFT code projects the states on free atoms' orbitals, made orthogonal by Löwdin's method, and our own script averages over energy, so counts and shares are approximate.", "A shell's centre is the mean energy of the middle 80% of its filled states, over all its element's atoms, and its marks are the means around their 10% and 90% points. Its count includes its share of the bonds, so a formally empty shell has one too.", "Energies are from the Fermi level, and states are counted down to −12 eV, or −17 for Ge 4s, Ge 4p, Bi 6s and Bi 6p. A shell may have gaps between its marks, so its centre is a mean and needn't be a level. Weight in a distant band can pull a mark far out, and the centre too.", "Densities of states are of both spins, and are converged to about 5%, except beside narrow peaks and in dips. Those at the Fermi level are averaged over about 0.1 eV, so beside a steep edge they take in its tail.", "The rest of the states lies in shells that aren't named, such as most elements' outer s, or in no orbital, as between the atoms. Most metals' empty p shells aren't projected on, so their neighbours' counts and shares take in part of that weight.", "These states are calculated without spin–orbit coupling, which would split Bi 6p."], "structure": {"cell": {"a": 14.88, "b": 4.349, "c": 5.992, "beta": 105.01}, "sites": [["Pd", "4i", 0.0833, 0, 0.4216], ["Pd", "4i", 0.155, 0, 0.9223], ["Pd", "4i", 0.3326, 0, 0.7878], ["Pd", "4i", 0.4772, 0, 0.2222], ["Ge", "2a", 0, 0, 0], ["Bi", "4i", 0.3067, 0, 0.3255]], "relaxed_in": "r²SCAN", "starting_structure": "a calculated one from the Alexandria database"}, "values": {"filled_shells": {"Pd 4d": {"electrons_per_atom": 9.4, "centre_eV": -2.78, "lower_mark_eV": -4.7, "upper_mark_eV": -1.1}, "Ge 4s": {"electrons_per_atom": 1.4, "centre_eV": -9.6, "lower_mark_eV": -10.2, "upper_mark_eV": -3.7}, "Ge 4p": {"electrons_per_atom": 2.7, "centre_eV": -4.25, "lower_mark_eV": -5.8, "upper_mark_eV": -0.9}, "Bi 6s": {"electrons_per_atom": 1.7, "centre_eV": -11.33, "lower_mark_eV": -12.5, "upper_mark_eV": -3.6}, "Bi 6p": {"electrons_per_atom": 3.1, "centre_eV": -4.01, "lower_mark_eV": -5.9, "upper_mark_eV": -0.7}}, "states_at_the_fermi_level_per_eV_per_atom": 0.35, "mean_states_per_eV_per_atom_in_ranges_from_the_fermi_level": {"−1.5 to 0 eV": 0.96, "−0.3 to 0 eV": 0.37, "0 to 0.3 eV": 0.4, "0 to 1.5 eV": 0.35}, "shares_at_the_fermi_level_percent": {"Pd 4d": 52, "Bi 6p": 22, "Ge 4p": 8, "Bi 6s": 3, "Ge 4s": 2, "the rest": 13}, "states_at_the_fermi_level_per_eV_per_atom_of_its_element": {"Pd 4d": 0.25, "Ge 4s": 0.07, "Ge 4p": 0.3, "Bi 6s": 0.062, "Bi 6p": 0.42}}, "ground_state": {"method": "r²SCAN", "program": "our DFT code", "energy_above_hull_meV_per_atom": 40, "magnetic_order": "none"}, "notes_on_the_results": {"notes": ["Within 1.5 eV of the Fermi level the density of states, per eV and atom and averaged over about 0.1 eV, is highest (1.88) at −1.35 eV. Within 1.5 eV of the Fermi level it is lowest (0.30) at the upper end of that range."]}, "run_times": {"this_property": ["Our DFT code, r²SCAN single point with density of states (11 atoms, 486 k-points, 3,072-point k-mesh for the density of states): 66 s on 16 vCPUs (AMD EPYC)."]}}